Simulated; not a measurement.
{"formula": "Sr2TiMoO6", "space_group": "P2_1/c", "property": "magnetic ordering temperature, exchange couplings and magnons", "method": {"name": "r²SCAN+U (U = 1.4 eV on Ti and 2.7 eV on Mo) fit to collinear orders' energies, with a classical Monte Carlo", "program": "The DFT code and UppASD 6.0.2", "known_error": "On oxides and fluorides with a U it was mostly too low, and came within a quarter of the measured ordering temperature for 7 of 9 in our first test but only 1 of 11 in a second, where it gave 0.1 to 2 times the measured one, and it was far too high for a ferromagnetic iodide."}, "notes": ["These values belong to the calculated collinear order, which may well not be the real one, and another order would have others.", "The couplings are from the energies of collinear orders, with the relaxed crystal held. 17 runs were made, in cells of up to 40 atoms. The k-meshes have 36 to 72 points. The order's distortion, which is averaged out of the structure, is left out of these runs too. It lowers the calculated order, so the model can understate that order's stability and its ordering temperature.", "The model leaves out anisotropy, which can hold a collinear order against a small gain.", "The Curie–Weiss temperature is much rougher than an ordering temperature, and can have the wrong sign where couplings compete.", "A coupling's neighbours are the number of such pairs that an atom of its first site has, on average.", "With the same couplings, quantum spins S would have mean-field and Curie–Weiss temperatures (S + 1)/S times as large as these classical ones.", "With a U the couplings and magnons may still be too strong. Classical spins order too low, which can hide that in the temperature.", "The remaining notes are on the crystal's structure and ground state.", "The crystal's structure is within 0.1 Å of space group C2/m.", "The gap in r²SCAN+U may be too narrow, but a U on Mo or W can also open a gap in a crystal that is really a metal.", "r²SCAN+U can choose the wrong magnetic order, or give one to a crystal that really has none."], "caution": "Some of these results are doubtful; see the notes after them.", "structure": {"cell": {"a": 5.641, "b": 5.606, "c": 9.652, "beta": 125.65}, "sites": [["Sr", "4e", 0.2472, 0.0027, 0.7498], ["Ti", "2a", 0, 0, 0], ["Mo", "2d", 0.5, 0, 0.5], ["O", "4e", 0.2119, 0.2545, 0.475], ["O", "4e", 0.2288, 0.746, 0.4764], ["O", "4e", 0.2943, 0.0009, 0.2482]], "relaxed_in": "r²SCAN+U (U = 1.4 eV on Ti and 2.7 eV on Mo)", "starting_structure": "a calculated one from the Alexandria database"}, "values": {"neel_temperature_K": null, "mean_field_temperature_K": null, "curie_weiss_temperature_K": -64, "model_keeps_the_order": false, "magnon_bandwidth_meV": null, "mean_spins_with_what_they_induce_μB": {"Mo": 2.0}, "chief_couplings": [{"pair": "Mo–Mo", "distance_Å": 5.58, "neighbours": 4, "spins": "half opposed", "J_meV": 3.2}, {"pair": "Mo–Mo", "distance_Å": 5.58, "neighbours": 4, "spins": "half opposed", "J_meV": 3.1}, {"pair": "Mo–Mo", "distance_Å": 5.61, "neighbours": 2, "spins": "opposed", "J_meV": -9.0}, {"pair": "Mo–Mo", "distance_Å": 5.64, "neighbours": 2, "spins": "opposed", "J_meV": -8.1}, {"pair": "Mo–Mo", "distance_Å": 7.84, "neighbours": 2, "spins": "parallel", "J_meV": -2.1}, {"pair": "Mo–Mo", "distance_Å": 7.95, "neighbours": 2, "spins": "parallel", "J_meV": -1.7}]}, "ground_state": {"method": "r²SCAN+U", "program": "dft", "energy_above_hull_meV_per_atom": 3, "magnetic_order": "antiferromagnetic"}, "notes_on_the_results": {"notes": ["They are fitted to E = −Σ J e·e over pairs of unit vectors, so a positive J favours parallel spins. There are 6 couplings, out to 8.0 Å, which take in those of longer bonds. The fit has no separate term for one bond within that reach, at 7.95 Å, so its coupling is either missing or taken in by others. The fit misses the energies by 0.61 meV per spin, where those energies span 51 meV per spin. So large a misfit could hide weak couplings that matter, so the results are rough. One of the orders lies 4.8 meV per spin below the calculated order.", "All of one atom's couplings add up to: Mo +26.5 meV. In such a sum each counts as positive where it favours this order. In the model, parallel spins lie 22 meV per spin above this order, with the structure held.", "Cooled in UppASD, the model ends in a spiral or canted state, 4.2 meV per spin below this order. That gain is 24.2% of the cooled state's energy. In that state the Mo–Mo pairs at 5.58 Å that are opposed in this order have a mean cosine of 0.00, and the Mo–Mo pairs at 5.58 Å that are parallel in this order have a mean cosine of 0.00.", "In a classical Monte Carlo (UppASD) the cooled state orders at 82 K, against 135 K in mean field. Since that state isn't the collinear order that was calculated, neither of its temperatures is given as a value. In one direction its order has next to no stiffness, since its layers or chains are hardly coupled or since couplings cancel, and a lone layer or chain of such spins never quite orders. So the Monte Carlo's figure is only an estimate: the temperature at which the order spreads across the finite sample that was simulated, or across one of its layers. Whether and where the real crystal orders would depend on its anisotropy and on quantum fluctuations, which are left out.", "The remaining notes are on the crystal's structure and ground state.", "In its magnetic order, a distortion shifts atoms by up to 0.02 Å, which is averaged out in the structure that is given."]}, "run_times": {"this_property": ["r²SCAN+U single point, 17 runs (spin-polarised): from 17 s (20 atoms, 72 k-points) to 67 s (40 atoms, 36 k-points) on 16 vCPUs (AMD EPYC), summing to 11 min.", "UppASD, classical Heisenberg Monte Carlo temperature scan with the model's ground state (4 spins and 32 couplings per cell, supercells of some thousands of spins): 46 s on 16 vCPUs (AMD EPYC).", "Together these used 3.1 vCPU-hours."]}}